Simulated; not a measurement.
{"formula": "SnO2", "crystal": "SnO2", "space_group": "P4_2/mnm", "property": "how much a point defect lowers the lattice thermal conductivity", "of": {"defect": "C on Sn's site", "site": "2a (0, 0, 0)", "charge": 0, "unpaired_electrons": 0, "guest's_distance_from_that_site_in_r²SCAN_Å": 1.23, "masses_amu": {"C": 12.0, "Sn": 118.7}, "1e20_per_cm3_as_percent_of_the_atoms": 0.12}, "series": ["Defects on Sn's site in SnO2, at a charge of 0, as scatterers of heat", "C on Sn's site in SnO2, at each charge, as a scatterer of heat", "C on Sn's site in different crystals, at a charge of 0, as a scatterer of heat"], "method": {"programs": "VASP 6.6.1 for the forces, phono3py 4.13 for three-phonon scattering and the Boltzmann equation, FourPhonon 1.3 for four-phonon scattering, and our own scripts for the sum over the three lowest branches, isotope scattering (by Tamura's formula), relaxations, force constants and T-matrix", "steps": ["The defect's spin and starting structure were taken from a separate search of ours in VASP, among several structures. By that search's energies in r²SCAN, set against HSE06's band edges, this is its stable charge for Fermi levels from 1.3 to 2.85 eV above the valence-band top, in a gap of 2.85 eV.", "It was relaxed in r²SCAN in supercells of 72 and 192 sites, and from r²SCAN's structure in HSE06 and in PBEsol in 72, each at that method's own lattice constants. Its distances and stretching constants are given for the large supercell in r²SCAN, and for the small one in the other two.", "In each of those, force constants were calculated for the guest and its first neighbours, and for any far-moved or spin-bearing atoms and their neighbours, by moves of ±0.02 Å, with symmetry used for equivalent atoms. In r²SCAN's small supercell that was done for the nearest 17 atoms, out to about the second neighbours, and every method takes the outer ones' part from there. HSE06 and PBEsol take the change from the small supercell to the large one from r²SCAN. Further out, to about 9 Å, the change in the force constants comes from the defect's strain and the pure crystal's third-order constants.", "Each phonon's rate of scattering is the T-matrix's, which holds to all orders for one defect in an endless crystal (after Mingo and others, 2010). It's averaged over the defect's orientations, multiplied by the concentration, and added to the phonon's other rates. A rate that is given for a frequency is a weighted mean over the phonons within about 12% of it, each scaled to it as the fourth power (or within about 20% and as the square, for the pure crystal's). So near a sharp resonance it can be far from the rate at that very frequency. Mass and bonds interfere, so their separate parts don't add up to the whole. A resonance here is a frequency at which one scattering channel's phase shift rises through an odd multiple of π/2, where that channel scatters as strongly as it can. It may be sharp or very broad, and is counted only if the shift goes on by at least 0.1π before it falls back. The shifts are found with the crystal's spectrum smoothed over about 0.2% of its highest frequency, so a resonance that needs a sharper feature of that spectrum, such as a flat band's edge, isn't counted. In 200 tests on coarser grids of frequencies and wavevectors, 96% gave the same result within 3%. In the others the lowest resonance moved by up to 60%, or was found on only one grid.", "The pure crystal was relaxed in each method, at 0 K and with no thermal expansion. HSE06's was relaxed in r²SCAN with the hybrid's change in the forces and stress added, as found in a supercell of 72 atoms.", "Its harmonic force constants come from moving each atom by ±0.02 Å, in r²SCAN in a supercell of 192 atoms. HSE06's and PBEsol's are those, plus the method's own difference from r²SCAN in 72 atoms. Each supercell has one k-point, away from Γ, and a cutoff of 420 eV. The dipoles' long-range part has VASP's Born charges in PBEsol, and the electronic permittivity in r²SCAN from our DFT code. It's multiplied by 1.06 in HSE06 and 0.89 in PBEsol, as fitted to their distant force constants.", "Its third- and fourth-order constants were fitted to the forces in small, randomly shaken supercells, in r²SCAN and in PBEsol. HSE06 has no fit of its own. It takes r²SCAN's, with the third order multiplied by 1.00, the ratio of the two methods' cubic forces in one shaken supercell.", "The conductivity is the lattice's alone, with three-phonon, four-phonon and natural isotope scattering, and is a mean over directions unless one is named. Relaxation times were summed over a mesh of 7,225 wavevectors, except in the three lowest branches, which our own script summed over 6,000 distinct ones that crowd towards Γ. There the three- and four-phonon rates are interpolated, with the three-phonon ones near Γ calculated on meshes two and four times as fine. For longer waves than were calculated, both are taken to fall as the square of the frequency. What the full solution of the Boltzmann equation adds to the relaxation times' result was taken from a mesh of 1,053 wavevectors, and the tunnelling between branches was added."], "known_error": "This method missed our pass mark against measurements at 300 K. For 11 impurities that give few free carriers, r²SCAN's added thermal resistivity is typically off by a factor of 1.6, either way, where the mark was 1.5. The worst three are off by 2.5 to 3, and the conductivity itself typically by 22%. Of 21 pairs of their samples that differ clearly, 15 are in the right order. A twelfth impurity gave no result. No oxide is in that check. The change in the force constants is cut off beyond the nearest atoms, in every method alike. Against r²SCAN's own forces for a frozen sound wave, on ten dopants, that put the bonds' part of the scattering off by about 10% in the middle of the acoustic band, and by a typical factor of 1.5 (2.7 at worst) at the lowest frequencies tested, either way. Against published calculations of 12 defects, r²SCAN's added resistivity is within 40% for nine. For three shallow dopants it's about two to four times smaller than theirs, which we haven't explained."}, "results": {"r²SCAN": {"mean_conductivity_at_300_K_W_per_m_K": {"pure": 47.4, "1e17 per cm³": 47.3, "1e18 per cm³": 46.7, "1e19 per cm³": 41.5, "1e20 per cm³": 24.1, "1e21 per cm³": 8.89}, "defects_per_cm3_that_lower_it_by": {"a tenth": 7.6e+18, "half": 1.1e+20}, "with_1e20_defects_per_cm3": {"fall_at_300_K_percent": 49, "added_thermal_resistivity_at_300_K_m_K_per_kW": 20, "conductivity_at_300_K_with_part_of_the_scattering_W_per_m_K": {"the change of mass alone": 40.2, "the change of the bonds alone": 23.6}, "other_conductivities_W_per_m_K": {"across c, at 300 K": {"pure": 41.5, "with_defects": 22.0}, "along c, at 300 K": {"pure": 59.2, "with_defects": 28.5}, "at 200 K": {"pure": 80.8, "with_defects": 32.6}, "at 400 K": {"pure": 33.2, "with_defects": 19.4}, "at 600 K": {"pure": 20.8, "with_defects": 14.1}, "with boundaries that limit free paths to 20 nm, at 300 K": {"pure": 12.1, "with_defects": 8.25}, "with boundaries that limit free paths to 100 nm, at 300 K": {"pure": 23.9, "with_defects": 12.6}, "with boundaries that limit free paths to 1000 nm, at 300 K": {"pure": 37.8, "with_defects": 17.7}}, "below_which_half_of_the_heat_is_carried_by_relaxation_times_at_300_K": {"frequency_THz": {"pure": 3.1}, "free_path_nm": {"pure": 80}}, "mean_scattering_rates_of_phonons_at_300_K_per_ns": {"1.5 THz": {"by_the_defects": 7.9, "by_their_mass_alone": 0.56, "by_their_bonds_alone": 8.2, "in_the_pure_crystal": 15}, "2 THz": {"by_the_defects": 32, "by_their_mass_alone": 1.8, "by_their_bonds_alone": 38, "in_the_pure_crystal": 26}, "3 THz": {"by_the_defects": 160, "by_their_mass_alone": 9.0, "by_their_bonds_alone": 180, "in_the_pure_crystal": 52}, "4 THz": {"by_the_defects": 140, "by_their_mass_alone": 29, "by_their_bonds_alone": 140, "in_the_pure_crystal": 90}, "6 THz": {"by_the_defects": 200, "by_their_mass_alone": 63, "by_their_bonds_alone": 190, "in_the_pure_crystal": 170}, "8 THz": {"by_the_defects": 140, "by_their_mass_alone": 38, "by_their_bonds_alone": 130, "in_the_pure_crystal": 230}}}, "lowest_resonance": {"frequency_THz": 3.0}, "the_guest's_neighbours": [{"to": "2 O", "distance_Å": 1.29, "stretching_constant_eV_per_Å2": 30.2}, {"to": "1 O", "distance_Å": 1.31, "stretching_constant_eV_per_Å2": 25.9}, {"to": "2 O", "distance_Å": 2.9, "stretching_constant_eV_per_Å2": -0.7}, {"to": "1 O", "distance_Å": 3.03, "stretching_constant_eV_per_Å2": -0.5}], "Sn's_neighbours_in_the_pure_crystal": [{"to": "6 O", "distance_Å": 2.07, "stretching_constant_eV_per_Å2": 7.8}], "principal_stiffnesses_against_moving_that_atom_alone_eV_per_Å2": {"C": [21.6, 60.9, 67.2], "Sn in the pure crystal": [20.3, 25.1, 33.6]}}, "HSE06": {"mean_conductivity_at_300_K_W_per_m_K": {"pure": 47.9, "1e17 per cm³": 47.9, "1e18 per cm³": 47.1, "1e19 per cm³": 41.6, "1e20 per cm³": 23.9, "1e21 per cm³": 8.68}, "defects_per_cm3_that_lower_it_by": {"a tenth": 7e+18, "half": 9.9e+19}, "with_1e20_defects_per_cm3": {"fall_at_300_K_percent": 50, "added_thermal_resistivity_at_300_K_m_K_per_kW": 21, "conductivity_at_300_K_with_part_of_the_scattering_W_per_m_K": {"the change of mass alone": 40.9, "the change of the bonds alone": 23.4}, "other_conductivities_W_per_m_K": {"across c, at 300 K": {"pure": 41.7, "with_defects": 21.7}, "along c, at 300 K": {"pure": 60.4, "with_defects": 28.4}, "at 200 K": {"pure": 82.1, "with_defects": 32.1}, "at 400 K": {"pure": 33.6, "with_defects": 19.3}, "at 600 K": {"pure": 21.0, "with_defects": 14.1}, "with boundaries that limit free paths to 20 nm, at 300 K": {"pure": 12.4, "with_defects": 8.39}, "with boundaries that limit free paths to 100 nm, at 300 K": {"pure": 24.1, "with_defects": 12.6}, "with boundaries that limit free paths to 1000 nm, at 300 K": {"pure": 38.1, "with_defects": 17.6}}, "below_which_half_of_the_heat_is_carried_by_relaxation_times_at_300_K": {"frequency_THz": {"pure": 3.1}, "free_path_nm": {"pure": 83}}, "mean_scattering_rates_of_phonons_at_300_K_per_ns": {"1.5 THz": {"by_the_defects": 9.0, "by_their_mass_alone": 0.55, "by_their_bonds_alone": 9.5, "in_the_pure_crystal": 14}, "2 THz": {"by_the_defects": 38, "by_their_mass_alone": 1.7, "by_their_bonds_alone": 48, "in_the_pure_crystal": 25}, "3 THz": {"by_the_defects": 170, "by_their_mass_alone": 8.9, "by_their_bonds_alone": 180, "in_the_pure_crystal": 51}, "4 THz": {"by_the_defects": 130, "by_their_mass_alone": 29, "by_their_bonds_alone": 140, "in_the_pure_crystal": 90}, "6 THz": {"by_the_defects": 200, "by_their_mass_alone": 63, "by_their_bonds_alone": 190, "in_the_pure_crystal": 170}, "8 THz": {"by_the_defects": 140, "by_their_mass_alone": 33, "by_their_bonds_alone": 130, "in_the_pure_crystal": 220}}}, "lowest_resonance": {"frequency_THz": 2.9}, "the_guest's_neighbours": [{"to": "2 O", "distance_Å": 1.29, "stretching_constant_eV_per_Å2": 32.1}, {"to": "1 O", "distance_Å": 1.3, "stretching_constant_eV_per_Å2": 28.6}, {"to": "2 O", "distance_Å": 2.92, "stretching_constant_eV_per_Å2": -0.8}, {"to": "1 O", "distance_Å": 3.05, "stretching_constant_eV_per_Å2": -0.6}], "Sn's_neighbours_in_the_pure_crystal": [{"to": "6 O", "distance_Å": 2.06, "stretching_constant_eV_per_Å2": 7.6}], "principal_stiffnesses_against_moving_that_atom_alone_eV_per_Å2": {"C": [23.3, 65.4, 72.0], "Sn in the pure crystal": [20.4, 24.5, 33.9]}}, "PBEsol": {"mean_conductivity_at_300_K_W_per_m_K": {"pure": 38.6, "1e17 per cm³": 38.6, "1e18 per cm³": 38.1, "1e19 per cm³": 34.1, "1e20 per cm³": 20.4, "1e21 per cm³": 7.73}, "defects_per_cm3_that_lower_it_by": {"a tenth": 8.4e+18, "half": 1.2e+20}, "with_1e20_defects_per_cm3": {"fall_at_300_K_percent": 47, "added_thermal_resistivity_at_300_K_m_K_per_kW": 23, "conductivity_at_300_K_with_part_of_the_scattering_W_per_m_K": {"the change of mass alone": 33.1, "the change of the bonds alone": 20.0}, "other_conductivities_W_per_m_K": {"across c, at 300 K": {"pure": 33.7, "with_defects": 18.6}, "along c, at 300 K": {"pure": 48.3, "with_defects": 24.0}, "at 200 K": {"pure": 65.4, "with_defects": 27.5}, "at 400 K": {"pure": 27.1, "with_defects": 16.4}, "at 600 K": {"pure": 16.9, "with_defects": 11.8}, "with boundaries that limit free paths to 20 nm, at 300 K": {"pure": 10.9, "with_defects": 7.48}, "with boundaries that limit free paths to 100 nm, at 300 K": {"pure": 20.7, "with_defects": 11.2}, "with boundaries that limit free paths to 1000 nm, at 300 K": {"pure": 31.4, "with_defects": 15.3}}, "below_which_half_of_the_heat_is_carried_by_relaxation_times_at_300_K": {"frequency_THz": {"pure": 3.0}, "free_path_nm": {"pure": 68}}, "mean_scattering_rates_of_phonons_at_300_K_per_ns": {"1.5 THz": {"by_the_defects": 10, "by_their_mass_alone": 0.66, "by_their_bonds_alone": 11, "in_the_pure_crystal": 19}, "2 THz": {"by_the_defects": 45, "by_their_mass_alone": 2.1, "by_their_bonds_alone": 57, "in_the_pure_crystal": 33}, "3 THz": {"by_the_defects": 130, "by_their_mass_alone": 12, "by_their_bonds_alone": 150, "in_the_pure_crystal": 65}, "4 THz": {"by_the_defects": 160, "by_their_mass_alone": 37, "by_their_bonds_alone": 170, "in_the_pure_crystal": 110}, "6 THz": {"by_the_defects": 170, "by_their_mass_alone": 52, "by_their_bonds_alone": 160, "in_the_pure_crystal": 170}, "8 THz": {"by_the_defects": 150, "by_their_mass_alone": 60, "by_their_bonds_alone": 140, "in_the_pure_crystal": 310}}}, "lowest_resonance": {"frequency_THz": 2.7}, "the_guest's_neighbours": [{"to": "2 O", "distance_Å": 1.3, "stretching_constant_eV_per_Å2": 29.7}, {"to": "1 O", "distance_Å": 1.32, "stretching_constant_eV_per_Å2": 26.1}, {"to": "2 O", "distance_Å": 2.89, "stretching_constant_eV_per_Å2": -0.6}, {"to": "1 O", "distance_Å": 3.04, "stretching_constant_eV_per_Å2": -0.4}], "Sn's_neighbours_in_the_pure_crystal": [{"to": "6 O", "distance_Å": 2.07, "stretching_constant_eV_per_Å2": 7.3}], "principal_stiffnesses_against_moving_that_atom_alone_eV_per_Å2": {"C": [19.7, 59.1, 65.8], "Sn in the pure crystal": [18.6, 22.7, 31.2]}}}, "agreement": "At 300 K, 1e20 of these defects per cm³ lower the mean conductivity by 49% in r²SCAN, 50% in HSE06 and 47% in PBEsol. So the methods agree closely on the added resistivity, whose largest value is 1.14 times the smallest. Beside that of the Sn that it replaces, the guest's mean stiffness is 89% higher in r²SCAN, 104% higher in HSE06 and 100% higher in PBEsol. In every method the change of the bonds alone scatters more than that of mass. The lowest resonance is at 3.0 THz in r²SCAN, 2.9 THz in HSE06 and 2.7 THz in PBEsol.", "structure": {"host": {"cell_in_Å": {"r²SCAN": {"a": 4.765, "c": 3.207}, "HSE06": {"a": 4.756, "c": 3.194}, "PBEsol": {"a": 4.772, "c": 3.216}}, "sites_in_r²SCAN": [["Sn", "2a", 0.0, 0.0, 0.0], ["O", "4f", 0.3058, 0.3058, 0.0]], "starting_structure": "a measured one from the Crystallography Open Database"}, "the_guest's_place_in_r²SCAN_as_fractions_of_the_cell": [0.979, 0.256, 0.0], "nearby_atoms_in_r²SCAN_in_Å_from_the_guest_with_x_along_a_and_y_in_the_plane_of_a_and_b": [["C", 0.0, 0.0, 0.0], ["O", -0.61, -0.06, 1.14], ["O", -0.61, -0.06, -1.14], ["O", 1.29, 0.25, 0.0], ["O", -1.46, 2.25, 0.0], ["O", 1.08, -2.12, 1.65], ["O", 1.09, -2.12, -1.66], ["O", -1.42, -2.68, 0.0], ["Sn", -2.35, 1.26, 1.57], ["Sn", -2.35, 1.26, -1.57], ["Sn", 2.48, 1.18, 1.66], ["Sn", 2.48, 1.18, -1.66], ["O", 1.01, 2.61, 1.58], ["O", 1.01, 2.61, -1.58], ["O", -3.23, 0.28, 0.0], ["Sn", 0.22, -1.33, 3.19], ["Sn", 0.22, -1.33, -3.19]]}, "notes": {"on all the methods": ["These values are for this defect alone, spread at random, with no clusters or precipitates. The higher concentrations may be far more than the crystal can dissolve.", "In r²SCAN the guest has moved 1.2 Å off the site of the Sn that it replaces, so it isn't a plain substitution, and is more like an interstitial beside a vacancy.", "Spin–orbit coupling is left out.", "In r²SCAN, the added resistivity at 1e20 per cm³ changes by 2.4% without the finest mesh of wavevectors, by relaxation times, and by 2.5% if the second neighbours' own force constants come from the strain alone.", "The pure crystal's own force constants and scattering rates were calculated once beforehand, in 563 core-hours, which the runs below leave out."]}, "run_times": ["r²SCAN relaxation in VASP (72 atoms): 753 s on 16 vCPUs (AMD EPYC).", "r²SCAN force constants in VASP, 3 runs (72 atoms): 1,251 to 1,836 s each on 16 vCPUs (AMD EPYC, Intel Xeon).", "the change in the force constants, and the supercell's stability, 4 runs: 1 to 3 s each on 4 vCPUs (AMD EPYC, Intel Xeon).", "r²SCAN relaxation in VASP, 2 runs (192 atoms): 1,716 to 1,849 s each on 32 vCPUs (AMD EPYC, Intel Xeon).", "r²SCAN force constants in VASP, 7 runs (192 atoms): 3,121 to 6,376 s each on 32 vCPUs (AMD EPYC, Intel Xeon).", "the T-matrix, and the Boltzmann equation in phono3py, 3 runs: 242 to 346 s each on 16 vCPUs (AMD EPYC, Intel Xeon).", "the scattering's phase shifts, for any resonances, 3 runs: 55 to 96 s each on 16 vCPUs (AMD EPYC).", "HSE06 relaxation in VASP (72 atoms): 1,439 s on 32 vCPUs (AMD EPYC).", "HSE06 force constants in VASP, 7 runs (72 atoms): 1,135 to 1,994 s each on 32 vCPUs (AMD EPYC, Intel Xeon).", "PBEsol relaxation in VASP (72 atoms): 407 s on 16 vCPUs (AMD EPYC).", "PBEsol force constants in VASP (72 atoms): 1,236 s on 16 vCPUs (Intel Xeon)."]}